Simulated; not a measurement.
{"formula": "C12H14AgN7O3", "space_group": "C2/c", "property": "relaxed structure and formation energy", "method": {"name": "r²SCAN+rVV10", "program": "dft", "known_error": "On molecular and organic crystals with hydrogen in our tests, none with a Hubbard U, it put 14 formation energies 0.1 eV per atom below their measured enthalpies, and made volumes 5% too small, on average. Its competing phases and elements may have used any of our builds. Put on one zero, their energies agreed within 0.13 meV per atom in nine of ten, but about one magnetic run in fifty ended in another state."}, "notes": ["The hull is built from a list of measured and predicted phases of these elements, in the same method. Most of those were relaxed by a learned potential and then loosely by DFT, which in a few left the potential's cell as it was.", "In our tests the cohesive energies of 22 transition metals missed by 0.4 eV per atom on average, and a compound carries its elements' errors in proportion.", "The formation energy leaves out zero-point energy, which matters with so much hydrogen.", "An organic compound can lie far above the hull and still keep, since its bonds change only over high barriers.", "The groups are judged by their atoms' distances, and leave out bonds to metals.", "A label such as C1 counts that element's sites, in the structure's order.", "The formation energy is relative to fcc Ag, graphite, O₂ molecules, N₂ molecules and H₂ molecules.", "Our list of phases has no other structure of this formula, so none was compared.", "r²SCAN+rVV10 puts Cu's and Ag's filled d levels too high, so such a compound's gap is typically 0.6 to 1.1 eV too narrow, and can close."], "values": {"formation_energy_eV_per_atom": -0.058, "energy_above_hull_meV_per_atom": 342, "cohesive_energy_eV_per_atom": 4.67, "band_gap_eV": 2.19, "gap_is_direct": false, "least_direct_gap_eV": 2.26, "density_g_per_cm3": 2.05, "volume_Å3_per_atom": 9.03, "magnetic_order": "none", "covalent_groups_of_non_metals_per_formula_unit": {"C12H14N6": 1, "NO3": 1}, "dimensions_of_bonding": 1, "is_polar": false, "nearest_neighbours_Å": {"C–H": 1.08, "O–N": 1.24, "C–N": 1.33, "Ag–N": 2.21}, "neighbours": {"Ag": "2 N at 2.21 Å (150° apart) and 2 O at 2.67 Å [AgN₂O₂, with angles of 48, 82, 127 and 150°]", "C1, C2 and C3": "1 H at 1.08 Å, 1 N at 1.33 to 1.34 Å and 1 C at 1.39 to 1.41 Å (N–C–C 120 to 123°)", "C4": "2 N at 1.34 and 1.37 Å and 1 C at 1.41 Å", "C5 and C6": "2 H at 1.09 to 1.10 Å (108 to 109° apart), 1 N at 1.46 Å and 1 C at 1.51 Å (N–C–C 110 to 111°)", "O1": "1 N at 1.24 Å", "O2": "1 N at 1.26 Å and 1 Ag at 2.67 Å (N–O–Ag 96°)", "N1": "3 O (1 at 1.24 and 2 at 1.26 Å)", "N2": "2 C at 1.33 and 1.34 Å (119° apart) and 1 Ag at 2.21 Å", "N3": "2 C at 1.33 and 1.34 Å (118° apart)", "N4": "3 C (1 at 1.37 and 2 at 1.46 Å)", "H1, H2, H3, H4, H5, H6 and H7": "1 C at 1.08 to 1.10 Å"}, "lowest_mixture_of_other_formulas": [{"formula": "NH4CH2O2N", "space_group": "Ibam", "share_of_atoms": 0.446, "formation_energy_eV_per_atom": -0.731, "structure_is_from": "the Materials Project"}, {"formula": "C3H6N6", "space_group": "P2_1/c", "share_of_atoms": 0.236, "formation_energy_eV_per_atom": -0.23}, {"formula": "C", "share_of_atoms": 0.236}, {"formula": "NH3", "space_group": "P2_13", "share_of_atoms": 0.054, "formation_energy_eV_per_atom": -0.365, "structure_is_from": "the Materials Project"}, {"formula": "Ag", "share_of_atoms": 0.027}], "energy_above_that_mixture_meV_per_atom": 342}, "structure": {"cell": {"a": 12.222, "b": 10.738, "c": 10.749, "beta": 108.69}, "sites": [["Ag", "4e", 0, 0.2023, 0.25], ["C", "8f", 0.0923, 0.2268, 0.0132], ["C", "8f", 0.1295, 0.0335, 0.1097], ["C", "8f", 0.1352, 0.1854, 0.9157], ["C", "8f", 0.1698, 0.0081, 0.5077], ["C", "8f", 0.2019, 0.2175, 0.6019], ["C", "8f", 0.2005, 0.3495, 0.5518], ["O", "4e", 0, 0.6049, 0.25], ["O", "8f", 0.0699, 0.4296, 0.208], ["N", "4e", 0, 0.489, 0.25], ["N", "8f", 0.0904, 0.1493, 0.1103], ["N", "8f", 0.1734, 0.0703, 0.9119], ["N", "8f", 0.204, 0.1288, 0.5], ["H", "8f", 0.0629, 0.3214, 0.0163], ["H", "8f", 0.1324, 0.024, 0.6935], ["H", "8f", 0.1383, 0.2491, 0.8386], ["H", "8f", 0.1228, 0.2046, 0.6266], ["H", "8f", 0.1186, 0.3656, 0.4723], ["H", "8f", 0.2052, 0.4155, 0.6301], ["H", "8f", 0.2238, 0.2976, 0.3094]], "relaxed_in": "r²SCAN+rVV10", "before_relaxation": {"source": "a measured one from the Crystallography Open Database", "space_group": "C2/c", "cell": {"a": 12.595, "b": 10.732, "c": 10.892, "beta": 108.52}, "sites": [["Ag", "4e", 0, 0.1998, 0.25], ["C", "8f", 0.0913, 0.2249, 0.0165], ["C", "8f", 0.128, 0.0302, 0.1085], ["C", "8f", 0.1315, 0.1849, 0.9189], ["C", "8f", 0.1662, 0.0097, 0.5066], ["C", "8f", 0.2028, 0.219, 0.6006], ["C", "8f", 0.2066, 0.3514, 0.5543], ["O", "4e", 0, 0.6033, 0.25], ["O", "8f", 0.0657, 0.4297, 0.2111], ["N", "4e", 0, 0.4908, 0.25], ["N", "8f", 0.09, 0.146, 0.1117], ["N", "8f", 0.1683, 0.0695, 0.9121], ["N", "8f", 0.1989, 0.1311, 0.496], ["H", "8f", 0.0653, 0.306, 0.0163], ["H", "8f", 0.1292, 0.025, 0.6748], ["H", "8f", 0.1329, 0.2415, 0.8547], ["H", "8f", 0.1371, 0.2079, 0.6277], ["H", "8f", 0.1371, 0.3704, 0.4867], ["H", "8f", 0.2141, 0.4086, 0.6256], ["H", "8f", 0.2314, 0.2974, 0.3256]]}}, "measured": ["Measured at an unlisted temperature: a = 12.595 Å, b = 10.732 Å, c = 10.892 Å and β = 108.52° (Hsu et al., CrystEngComm, 2010; COD 7212575). The relaxed volume is 4.3% smaller. In the measured cell, the relaxed fractional coordinates put every atom but H within 0.08 Å of its measured place, and every H within 0.25 Å. A measured place of H is often rough, above all where it was found with X-rays, which hardly see H and put it too near the atom that it is bonded to. One N atom's 3 nearest O in the measured crystal lie at a mean of 1.22 Å, and in the relaxed one the same atoms lie at a mean of 1.25 Å. Either the calculation or the measurement may be at fault, since published coordinates are often much less sure than the cell."], "notes_on_the_results": {"notes": ["DFT reaches this structure both by itself and after a learned potential has taken the relaxation's first steps. No distortion of lower symmetry was looked for, except any that an order of spins or orbitals brings, so the crystal may be unstable against one.", "The strongest bonds, judged by their lengths, form chains and separate NO₃ groups, and the shortest contact between those is H–H at 2.28 Å. That joins two of one kind of part, and not parts of different kinds. Between atoms other than H it is Ag–O at 2.67 Å.", "No moments survive from a start with parallel spins.", "The band gap is indirect, from the zone-boundary point k = (1, 0, 0) to the zone-boundary point k = (0.5, 0.5, −0.5). The least direct gap lies at the zone-boundary point k = (1, 0, 0). Here k is in the reciprocal axes of the conventional cell."]}, "run_times": {"relaxation_and_ground_state": ["The learned potential PET-MAD, first guess at the structure, which DFT may not use (74 atoms): 40 s on 4 vCPUs (AMD EPYC).", "r²SCAN+rVV10 single point, 2 runs (74 atoms, spin-polarised): 14 s (18 k-points) and 18 s (16 k-points) on 16 vCPUs (AMD EPYC).", "r²SCAN+rVV10 relaxation, 5 runs (74 atoms): from 8 s (18 k-points, 2 steps) to 37 s (16 k-points, 15 steps) on 16 vCPUs (AMD EPYC), summing to 1.9 min.", "r²SCAN+rVV10 single point with band energies, 3 runs (74 atoms, 18 k-points): from 15 s (bands at 15 k-points) to 26 s (bands at 59 k-points) on 16 vCPUs (AMD EPYC), summing to 66 s.", "Together these used 60 vCPU-minutes."]}}